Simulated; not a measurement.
{"formula": "Cr6GaSi", "space_group": "Pm-3", "property": "altermagnetism and spin splitting", "method": {"name": "r²SCAN", "program": "dft", "known_error": "Its classing of a given order agreed with a second analysis for all 137 antiferromagnets in our tests, so it is as sure as the calculated order and structure."}, "notes": ["The remaining notes are on the crystal's structure and ground state.", "r²SCAN puts the magnetic metals Cr, Fe and Co too low in energy beside many of their compounds, so one that has been made can seem unstable, most of all where that element is among its competing phases.", "r²SCAN can give a metal moments that are too large, or that the real one lacks, and can choose the wrong order."], "caution": "The crystal's structure or ground state is in some doubt; see the notes after the results.", "values": {"is_altermagnet": false, "largest_spin_moment_within_a_sphere_μB": 1.89}, "structure": {"cell": {"a": 4.631}, "sites": [["Cr", "6f", 0.2556, 0, 0.5], ["Ga", "1a", 0, 0, 0], ["Si", "1b", 0.5, 0.5, 0.5]], "relaxed_in": "r²SCAN", "starting_structure": "a calculated one, made by putting other elements into a structure from the Materials Project or the Crystallography Open Database and relaxing it with the learned potential PET-OMat"}, "ground_state": {"method": "r²SCAN", "program": "dft", "energy_above_hull_meV_per_atom": 74, "magnetic_order": "antiferromagnetic"}, "notes_on_the_results": {"notes": ["In the calculated order, spins are opposed in all of the Cr–Cr pairs at 2.26 Å and in all at 2.37 Å. The real crystal's pattern can be another.", "It isn't an altermagnet, since an inversion takes one spin's atoms to the other's, which makes the two spins' bands the same at every k-point. None of the orders that were searched is one.", "The remaining notes are on the crystal's structure and ground state.", "In its magnetic order, a distortion strains the crystal by up to 1.0%, which is averaged out in the structure that is given."]}}